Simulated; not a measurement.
{"material": "V₃Si on AlGaAs₂(001)", "family": "semiconductors under one contact", "design": {"semiconductor": "AlGaAs2", "face": "(001)", "contact": "V3Si"}, "name": "V₃Si on AlGaAs₂(001)", "semiconductor": "AlGaAs2", "semiconductor_face": "(001)", "contact": "V3Si", "contact_structure": "A15", "contact_space_group": "Pm-3n", "spin": "none, so any magnetic order is left out", "terminating_element": null, "segregated_element": null, "method": "Periodic cells of alternating semiconductor and contact, each with two interfaces and its own orientation of the contact, which takes the strain. The learned potential PET-MAD chose each cell's endings and arrangement. Our DFT code then relaxed all but the semiconductor's middle in r²SCAN (with that build's own PAW datasets, at 480 eV). That build's own runs of the bulk crystals set its energies and levels against tables of the crystals' lattices, energies of formation and HSE06 band edges. Those tables and the comparison with measurements were made beforehand, with older builds of our DFT code. A barrier joins r²SCAN's Fermi level to the bulk's HSE06 band edges through the electrostatic potential in that middle, with spin–orbit coupling in the valence edge. It and the interface energy are means of the cell's two interfaces. The interface energy is against the bulk semiconductor and the strained contact, whose strain energy is the learned potential's, at the chemical potentials given, which are in the middle of any range that is left free, and against the pure element for any added atoms. That with no reservoir has each cell at the potentials that favour it least, of those that the two crystals allow with the difference between the two mixed elements held as given. A relaxation has settled once its forces are under 0.12 eV/Å and the next step promises under 0.03 eV, or once they are under 0.35 eV/Å and two steps have gained under 0.03 eV.", "check_against_measurements": {"summary": "The calculated electron barriers were compared with 84 published values, for cleanly laid metals and a few silicides on 16 semiconductors, and their difference between two semiconductors under one contact was 0.42 eV off (root mean square), or 0.38 eV without two partly finished cases. Diamond, SiC, GaN and ZnO were then set aside, as their barriers had been 0.6 to 1.2 eV off in separate checks of changing the contact, and on the other eleven it was 0.30 eV off, against 0.58 eV for predicting none, with barriers that were 0.16 eV too low on average, and nearly 0.4 eV on ZnS, ZnTe and CdTe. The difference between two contacts on one III–V crystal was worse than predicting none, and so was that between two nitrides or other such compounds on Si or Ge. On Ge, counting a later comparison, six of the seven contacts that were calculated under 0.35 eV measure 0.49 to 0.60. The ordered alloys, InAs, GaSb, AlSb, AlP, BP, BAs, BeTe, CdSe, the polar faces of CdS, compound contacts on any of these but Si and Ge, hole barriers, interface energies and the effect of changing the face are unchecked.", "properties": {"electron barrier": {"bar": "missed, with an error in a change of 0.42 eV, against a bar of 0.40 and 1.50 for predicting no change, once two partly finished cases are counted", "least_change_taken_as_resolved": "0.45 eV"}}, "failed": {"a barrier's change between two contacts on one III–V crystal": "an error in a change of 0.22 eV, against a bar of 0.40 and 0.17 for predicting no change", "a barrier's change between two nitrides or other such compounds on Si or Ge": "an error in a change of 0.36 eV, against a bar of 0.40 and 0.26 for predicting no change"}}, "notes": ["with one cell, the barrier is that of the arrangement found, and another search could give a different one", "arsenic's chemical potential is against its layers as r²SCAN relaxed them, which lie much further apart than in grey arsenic", "every interface is clean and at 0 K; the search lets the outer 3 to 4 Å of each crystal mix, which for a reactive metal can take up most or all of the contact, as that may be only 11 Å thick", "the search is short and can miss the lowest arrangement, and the barriers have no image lowering or band bending", "the k-mesh is shifted to leave out the zone's centre, so states at a band's very edge aren't sampled; a negative barrier means that the Fermi level lies in the band, and its size is rough", "VASP supplied the band edges' small steps from the k-mesh to the true extrema, and the spin–orbit shift", "the two mixed elements' chemical potentials differ as the energies of formation of AlAs and GaAs do, or as nearly as the contact allows", "AlGaAs₂ is an ordered crystal, which stands for the alloy with equal parts", "a parent compound's calculated gap is 0.2 to 0.4 eV too narrow, so this crystal's is probably narrower than the real alloy's"], "caution": "Some of these results are doubtful; see the notes after them.", "electron_barrier_eV": 0.91, "hole_barrier_eV": 0.83, "hse06_band_gap_eV": 1.74, "interface_energy_J_per_m2": 0.67, "interface_energy_with_no_reservoir_J_per_m2": 1.4, "values_are": "means over the cells", "cells_without_a_result": 0, "barrier_standard_error_eV": 0.24, "barrier_standard_error_is": "from the difference between a cell's two interfaces", "chemical_potentials_against_the_elements_eV": {"Al": -0.79, "Ga": -0.45, "As": -0.45, "V": -0.34, "Si": -1.01}, "cells": [{"contact_face": "(110)", "contact_strains_percent": [5.1, -0.9], "area_angstrom2": 96.7, "formula": "Al24As54Ga24Si18V72", "electron_barrier_eV": 0.91, "hole_barrier_eV": 0.83, "interface_energy_J_per_m2": 0.67, "rough_electron_barriers_at_the_semiconductors_upper_and_lower_faces_from_the_field_in_its_middle_eV": [1.15, 0.66], "k_mesh": [4, 2, 1], "largest_force_eV_per_angstrom": 0.069, "relaxation_settled": true, "thickest_mixed_layer_angstrom": 0.0, "contact_atoms": 90, "contact_atoms_over_3.6_angstrom_from_the_semiconductors": 54, "structure_from_the_learned_potential": {"lattice_angstrom": [[8.029, 0.0, 0.0], [0.0, 12.044, 0.0], [1.36, -1.958, 36.085]], "species": ["V", "V", "V", "V", "V", "V", "Si", "Si", "Si", "Si", "Si", "Si", "V", "V", "V", "V", "V", "V", "V", "V", "V", "V", "V", "V", "V", "V", "V", "V", "V", "V", "As", "As", "As", "As", "As", "As", "Al", "Al", "Al", "Al", "Al", "Al", "As", "As", "As", "As", "As", "As", "Ga", "Ga", "Ga", "Ga", "Ga", "Ga", "As", "As", "As", "As", "As", "As", "Al", "Al", "Al", "Al", "Al", "Al", "As", "As", "As", "As", "As", "As", "Ga", "Ga", "Ga", "Ga", "Ga", "Ga", "As", "As", "As", "As", "As", "As", "Al", "Al", "Al", "Al", "Al", "Al", "As", "As", "As", "As", "As", "As", "Ga", "Ga", "Ga", "Ga", "Ga", "Ga", "As", "As", "As", "As", "As", "As", "Al", "Al", "Al", "Al", "Al", "Al", "As", "As", "As", "As", "As", "As", "Ga", "Ga", "Ga", "Ga", "Ga", "Ga", "As", "As", "As", "As", "As", "As", "V", "V", "V", "V", "V", "V", "V", "V", "V", "V", "V", "V", "V", "V", "V", "V", "V", "V", "Si", "Si", "Si", "Si", "Si", "Si", "V", "V", "V", "V", "V", "V", "V", "V", "V", "V", "V", "V", "V", "V", "V", "V", "V", "V", "Si", "Si", "Si", "Si", "Si", "Si", "V", "V", "V", "V", "V", "V", "V", "V", "V", "V", "V", "V"], "cartesian_positions_angstrom": [[6.029, 0.509, -15.406], [6.01, 3.513, -15.412], [3.333, 4.501, -15.41], [0.673, 11.565, -15.399], [0.693, 8.524, -15.391], [3.313, 7.539, -15.392], [5.336, 6.002, -14.664], [6.7, 10.06, -14.656], [-0.008, 2.007, -14.593], [4.016, 2.014, -14.595], [2.671, 10.037, -14.589], [1.337, 6.023, -14.593], [7.307, 7.491, -13.876], [4.731, 8.571, -13.871], [7.426, 4.552, -13.802], [4.613, 11.51, -13.8], [2.096, 0.549, -13.774], [1.916, 3.472, -13.778], [4.659, 4.026, -13.108], [7.387, 12.04, -13.098], [3.337, 6.046, -13.024], [0.674, 10.016, -13.018], [2.006, 8.03, -12.936], [6.019, 2.01, -12.945], [5.913, 6.455, -12.248], [6.128, 9.614, -12.243], [0.539, 2.477, -12.111], [3.476, 1.553, -12.111], [0.71, 5.595, -12.1], [3.302, 10.473, -12.1], [7.885, 8.001, -11.499], [4.151, 8.063, -11.497], [2.668, 3.993, -11.459], [1.347, 0.032, -11.456], [6.617, 4.129, -11.45], [5.417, 11.936, -11.449], [1.562, 9.757, -10.215], [2.453, 6.307, -10.213], [6.036, 2.002, -10.156], [2.017, 2.015, -9.819], [6.312, 6.125, -9.753], [5.734, 9.947, -9.749], [7.969, 2.007, -8.554], [4.095, 2.015, -8.556], [3.634, 10.023, -8.563], [0.384, 6.044, -8.564], [4.202, 6.03, -8.489], [7.845, 10.036, -8.487], [3.945, 12.017, -7.134], [0.072, 4.051, -7.133], [3.99, 8.041, -7.086], [0.026, 8.024, -7.083], [-0.034, 12.035, -7.075], [4.052, 4.032, -7.078], [5.965, -0.006, -5.696], [6.082, 4.021, -5.696], [6.023, 8.029, -5.688], [1.978, 0.015, -5.67], [2.042, 4.0, -5.672], [2.009, 8.029, -5.648], [6.022, 10.037, -4.256], [6.022, 2.007, -4.256], [6.022, 6.022, -4.256], [2.007, 10.037, -4.256], [2.007, 2.007, -4.256], [2.007, 6.022, -4.256], [0.0, 10.037, -2.844], [0.0, 2.007, -2.844], [0.0, 6.022, -2.844], [4.015, 10.037, -2.844], [4.015, 2.007, -2.844], [4.015, 6.022, -2.844], [0.0, 0.0, -1.422], [8.029, 4.015, -1.422], [8.029, 8.029, -1.422], [4.015, 12.044, -1.422], [4.015, 4.015, -1.422], [4.015, 8.029, -1.422], [6.022, 0.0, -0.0], [6.022, 4.015, -0.0], [6.022, 8.029, -0.0], [2.007, 0.0, -0.0], [2.007, 4.015, -0.0], [2.007, 8.029, -0.0], [6.022, 10.037, 1.411], [6.022, 2.007, 1.411], [6.022, 6.022, 1.411], [2.007, 10.037, 1.411], [2.007, 2.007, 1.411], [2.007, 6.022, 1.411], [0.0, 10.037, 2.822], [0.0, 2.007, 2.822], [0.0, 6.022, 2.822], [4.015, 10.037, 2.822], [4.015, 2.007, 2.822], [4.015, 6.022, 2.822], [0.0, 0.0, 4.245], [8.029, 4.015, 4.245], [8.029, 8.029, 4.245], [4.015, 12.044, 4.245], [4.015, 4.015, 4.245], [4.015, 8.029, 4.245], [6.02, -0.03, 5.64], [6.023, 4.034, 5.646], [6.022, 8.023, 5.654], [2.02, 0.007, 5.678], [1.997, 4.006, 5.677], [2.009, 8.028, 5.738], [6.013, 1.998, 6.987], [6.033, 10.011, 7.065], [6.013, 6.037, 7.073], [2.012, 2.007, 7.105], [1.954, 5.972, 7.14], [2.062, 10.085, 7.141], [7.981, 2.018, 8.436], [-0.002, 10.105, 8.484], [4.014, 5.93, 8.49], [4.057, 1.95, 8.457], [4.096, 10.013, 8.59], [7.955, 6.027, 8.597], [7.336, 3.942, 9.866], [4.605, 3.917, 9.883], [7.466, 0.068, 9.902], [4.696, 0.025, 9.926], [3.9, 7.922, 9.968], [0.13, 8.123, 9.979], [2.589, 10.048, 11.879], [4.024, 2.053, 11.871], [8.044, 2.071, 11.872], [1.447, 6.099, 11.889], [5.363, 6.165, 11.897], [6.712, 9.975, 11.904], [6.072, 3.713, 12.235], [5.988, 0.388, 12.241], [3.43, 7.703, 12.454], [0.609, 8.445, 12.457], [0.725, 11.675, 12.456], [3.311, 4.496, 12.466], [3.347, 0.022, 13.315], [0.693, 4.088, 13.332], [2.021, 2.058, 13.389], [4.676, 10.073, 13.403], [7.392, 6.082, 13.41], [6.032, 8.073, 13.457], [4.779, 2.598, 14.148], [7.288, 1.518, 14.149], [4.619, 5.522, 14.177], [7.446, 10.64, 14.176], [1.945, 9.565, 14.236], [2.092, 6.598, 14.241], [5.36, 0.048, 14.895], [6.704, 4.064, 14.897], [1.349, 0.074, 14.935], [2.691, 4.039, 14.942], [4.016, 8.09, 14.98], [0.021, 8.069, 14.98], [3.361, 1.563, 15.718], [0.678, 2.55, 15.718], [0.663, 5.558, 15.738], [3.375, 10.601, 15.736], [6.018, 9.601, 15.749], [6.049, 6.559, 15.748], [3.356, 6.058, 16.573], [6.036, 2.055, 16.529], [0.69, 10.102, 16.57], [4.707, 4.058, 16.594], [7.364, 0.053, 16.592], [2.021, 8.08, 16.633], [4.71, 8.57, 17.442], [7.38, 4.549, 17.41], [2.03, 0.546, 17.419], [7.361, 7.593, 17.44], [2.013, 3.569, 17.423], [4.695, 11.614, 17.414], [1.355, 6.068, 18.218], [4.027, 2.054, 18.202], [6.707, 10.094, 18.216], [5.362, 6.066, 18.216], [0.012, 2.055, 18.2], [2.697, 10.098, 18.22], [3.351, 7.597, 19.008], [6.026, 3.57, 18.979], [0.678, 11.612, 19.003], [3.371, 4.544, 19.003], [6.043, 0.542, 18.999], [0.698, 8.575, 18.991], [0.7, 4.057, 19.803], [3.364, 0.054, 19.823], [6.028, 8.084, 19.811], [2.019, 2.049, 19.867], [4.705, 10.097, 19.876], [7.376, 6.072, 19.848]]}, "structure_relaxed_in_r2scan": {"lattice_angstrom": [[8.029, 0.0, 0.0], [0.0, 12.044, 0.0], [1.351, -1.962, 36.073]], "species": ["V", "V", "V", "V", "V", "V", "Si", "Si", "Si", "Si", "Si", "Si", "V", "V", "V", "V", "V", "V", "V", "V", "V", "V", "V", "V", "V", "V", "V", "V", "V", "V", "As", "As", "As", "As", "As", "As", "Al", "Al", "Al", "Al", "Al", "Al", "As", "As", "As", "As", "As", "As", "Ga", "Ga", "Ga", "Ga", "Ga", "Ga", "As", "As", "As", "As", "As", "As", "Al", "Al", "Al", "Al", "Al", "Al", "As", "As", "As", "As", "As", "As", "Ga", "Ga", "Ga", "Ga", "Ga", "Ga", "As", "As", "As", "As", "As", "As", "Al", "Al", "Al", "Al", "Al", "Al", "As", "As", "As", "As", "As", "As", "Ga", "Ga", "Ga", "Ga", "Ga", "Ga", "As", "As", "As", "As", "As", "As", "Al", "Al", "Al", "Al", "Al", "Al", "As", "As", "As", "As", "As", "As", "Ga", "Ga", "Ga", "Ga", "Ga", "Ga", "As", "As", "As", "As", "As", "As", "V", "V", "V", "V", "V", "V", "V", "V", "V", "V", "V", "V", "V", "V", "V", "V", "V", "V", "Si", "Si", "Si", "Si", "Si", "Si", "V", "V", "V", "V", "V", "V", "V", "V", "V", "V", "V", "V", "V", "V", "V", "V", "V", "V", "Si", "Si", "Si", "Si", "Si", "Si", "V", "V", "V", "V", "V", "V", "V", "V", "V", "V", "V", "V"], "cartesian_positions_angstrom": [[6.043, 0.502, -15.402], [5.997, 3.512, -15.404], [3.344, 4.518, -15.398], [0.665, 11.544, -15.392], [0.712, 8.534, -15.383], [3.305, 7.52, -15.385], [5.349, 6.008, -14.664], [6.694, 10.05, -14.658], [0.01, 1.998, -14.62], [4.0, 2.016, -14.621], [2.691, 10.033, -14.601], [1.323, 6.025, -14.606], [7.311, 7.513, -13.857], [4.734, 8.543, -13.852], [7.422, 4.526, -13.814], [4.618, 11.532, -13.811], [2.09, 0.534, -13.798], [1.923, 3.483, -13.798], [4.65, 4.011, -13.122], [7.393, 12.048, -13.118], [3.337, 6.036, -13.043], [0.678, 10.021, -13.041], [2.007, 8.028, -12.961], [6.02, 2.006, -12.981], [5.918, 6.455, -12.245], [6.124, 9.599, -12.243], [0.49, 2.479, -12.086], [3.526, 1.533, -12.084], [0.7, 5.593, -12.091], [3.313, 10.465, -12.089], [7.894, 8.012, -11.462], [4.148, 8.043, -11.459], [2.619, 3.955, -11.467], [1.396, 0.058, -11.466], [6.623, 4.139, -11.461], [5.421, 11.917, -11.458], [1.539, 9.759, -10.253], [2.477, 6.297, -10.255], [6.022, 2.007, -10.224], [2.007, 2.008, -9.785], [6.251, 6.077, -9.747], [5.792, 9.98, -9.745], [7.934, 2.023, -8.569], [4.11, 1.991, -8.569], [3.67, 10.019, -8.574], [0.344, 6.039, -8.575], [4.145, 6.01, -8.466], [7.899, 10.048, -8.466], [3.965, 12.002, -7.132], [0.05, 4.057, -7.132], [3.988, 8.048, -7.09], [0.027, 8.009, -7.09], [-0.013, 12.059, -7.081], [4.028, 3.999, -7.08], [5.984, -0.003, -5.693], [6.06, 4.018, -5.693], [6.022, 8.029, -5.689], [1.991, 0.019, -5.67], [2.023, 3.996, -5.67], [2.007, 8.029, -5.65], [6.022, 10.037, -4.256], [6.022, 2.007, -4.256], [6.022, 6.022, -4.256], [2.007, 10.037, -4.256], [2.007, 2.007, -4.256], [2.007, 6.022, -4.256], [0.0, 10.037, -2.844], [0.0, 2.007, -2.844], [0.0, 6.022, -2.844], [4.015, 10.037, -2.844], [4.015, 2.007, -2.844], [4.015, 6.022, -2.844], [0.0, 0.0, -1.422], [8.029, 4.015, -1.422], [8.029, 8.029, -1.422], [4.015, 12.044, -1.422], [4.015, 4.015, -1.422], [4.015, 8.029, -1.422], [6.022, 0.0, 0.0], [6.022, 4.015, 0.0], [6.022, 8.029, 0.0], [2.007, 0.0, 0.0], [2.007, 4.015, 0.0], [2.007, 8.029, 0.0], [6.022, 10.037, 1.411], [6.022, 2.007, 1.411], [6.022, 6.022, 1.411], [2.007, 10.037, 1.411], [2.007, 2.007, 1.411], [2.007, 6.022, 1.411], [0.0, 10.037, 2.822], [0.0, 2.007, 2.822], [0.0, 6.022, 2.822], [4.015, 10.037, 2.822], [4.015, 2.007, 2.822], [4.015, 6.022, 2.822], [0.0, 0.0, 4.245], [8.029, 4.015, 4.245], [8.029, 8.029, 4.245], [4.015, 12.044, 4.245], [4.015, 4.015, 4.245], [4.015, 8.029, 4.245], [6.022, -0.024, 5.634], [6.021, 4.04, 5.637], [6.022, 8.03, 5.652], [2.017, 0.011, 5.669], [1.999, 4.01, 5.669], [2.008, 8.033, 5.725], [6.015, 2.006, 6.994], [6.038, 10.024, 7.073], [6.008, 6.038, 7.078], [2.006, 2.011, 7.105], [1.963, 5.978, 7.135], [2.053, 10.088, 7.136], [7.983, 2.041, 8.447], [0.001, 10.128, 8.504], [4.011, 5.944, 8.508], [4.052, 1.976, 8.457], [4.088, 10.047, 8.579], [7.964, 6.025, 8.582], [7.33, 3.965, 9.884], [4.654, 3.932, 9.895], [7.405, 0.098, 9.904], [4.714, 0.056, 9.904], [3.896, 7.96, 9.964], [0.115, 8.117, 9.97], [2.558, 10.039, 11.87], [4.031, 2.085, 11.9], [8.037, 2.018, 11.898], [1.471, 6.095, 11.873], [5.339, 6.13, 11.91], [6.722, 10.002, 11.914], [6.122, 3.694, 12.242], [5.94, 0.4, 12.242], [3.439, 7.737, 12.446], [0.587, 8.399, 12.448], [0.755, 11.65, 12.462], [3.274, 4.492, 12.465], [3.329, 0.017, 13.319], [0.707, 4.081, 13.33], [2.019, 2.05, 13.423], [4.67, 10.068, 13.39], [7.388, 6.076, 13.393], [6.028, 8.069, 13.435], [4.787, 2.581, 14.157], [7.278, 1.52, 14.156], [4.614, 5.537, 14.184], [7.445, 10.609, 14.181], [1.932, 9.577, 14.241], [2.096, 6.567, 14.241], [5.363, 0.03, 14.916], [6.702, 4.072, 14.917], [1.329, 0.068, 14.965], [2.705, 4.035, 14.968], [4.009, 8.085, 14.983], [0.021, 8.057, 14.983], [3.343, 1.543, 15.73], [0.696, 2.556, 15.73], [0.653, 5.554, 15.74], [3.38, 10.591, 15.735], [6.009, 9.582, 15.751], [6.051, 6.564, 15.752], [3.359, 6.048, 16.553], [6.034, 2.051, 16.508], [0.673, 10.097, 16.552], [4.709, 4.047, 16.614], [7.356, 0.054, 16.617], [2.015, 8.076, 16.636], [4.705, 8.55, 17.451], [7.392, 4.535, 17.437], [2.031, 0.533, 17.438], [7.353, 7.599, 17.45], [2.007, 3.57, 17.441], [4.675, 11.613, 17.439], [1.355, 6.069, 18.214], [4.026, 2.049, 18.203], [6.697, 10.081, 18.214], [5.362, 6.06, 18.218], [0.012, 2.053, 18.202], [2.685, 10.09, 18.21], [3.346, 7.603, 18.986], [6.028, 3.57, 18.963], [0.661, 11.609, 18.98], [3.373, 4.524, 18.984], [6.046, 0.533, 18.972], [0.685, 8.565, 18.973], [0.692, 4.054, 19.783], [3.356, 0.047, 19.795], [6.025, 8.077, 19.793], [2.014, 2.039, 19.882], [4.696, 10.096, 19.887], [7.375, 6.068, 19.869]]}}], "notes_on_the_results": {"notes": ["in cell 1 the two interfaces together are rich in the semiconductor's anions, as the search could choose among a face's endings and add atoms; a real contact with fewer to draw on could have another barrier", "the search could add or remove atoms at the chemical potentials given, as if from a reservoir, and the interface energy includes what that gained; had the two crystals been their only source, with pure elements left over or the alloy's proportions shifted, the same cells would give 1.40 J/m², or less if those elements reacted in turn", "along (001) this ordered alloy is a stack of pure planes, and the search tried only three of each face's four endings, so which parent compound's layer meets the contact, and a surplus of up to a plane, may come from that limit or from only a slight preference"]}, "run_times": ["structure search with the learned potential PET-MAD, 2 runs (172 to 192 atoms): 1,156 to 1,254 s each on 16 vCPUs (AMD EPYC).", "r²SCAN relaxation of a contact's cell in our DFT code (192 atoms): 187 s on 32 vCPUs (AMD EPYC).", "r²SCAN single point of a contact's cell in our DFT code (192 atoms): 75 s on 32 vCPUs (AMD EPYC).", "r²SCAN single point of the bulk semiconductor in our DFT code (4 atoms): 3 s on 16 vCPUs (AMD EPYC).", "r²SCAN single points of the bulk references in our DFT code, 5 runs (1 to 8 atoms): 3 to 17 s each on 8 vCPUs (AMD EPYC, Intel Xeon).", "r²SCAN single points of the bulk references in our DFT code, 2 runs (1 to 2 atoms): 4 to 5 s each on 16 vCPUs (AMD EPYC)."]}